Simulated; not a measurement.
{"formula": "CaMg2P2", "space_group": "P-3m1", "property": "phonon spectrum", "method": {"name": "harmonic phonons by finite displacements in r²SCAN", "program": "The DFT code for the forces and phonopy 4.13 for the interpolation, with our own scripts for the force constants and sums", "known_error": "In our tests of r²SCAN on insulators without moments, the highest optical frequency at Γ, without any longitudinal shift, was typically 1.3% from the measured one (91 crystals) and the entropy at 298 K 1.2% (62), with nine in ten within about 6 and 4%, but one soft polar mode was 30% too low."}, "notes": ["The force constants are from frozen waves at 8 distinct wavevectors, on a superlattice that is at least 13 Å across.", "The LO–TO splitting is from Born charges and ε∞ found by perturbation theory with r²SCAN.", "The optical frequencies at Γ are without the shift of the longitudinal modes.", "The sums over the modes are given whether or not the crystal survives to each temperature, and leave out anharmonicity and thermal expansion.", "An instability between the calculated wavevectors could be missed, as could a weak one to a uniform strain.", "The Debye temperature is that of a Debye spectrum with the same mean frequency, and can lie far from the usual one, which rests on the sound waves.", "The dispersion's lines are in the reciprocal axes of the conventional cell, and run from Γ up to the wave that doubles the primitive cell. A point with * is interpolated, which is least sure for the lowest branches, and can make a real mode imaginary. At ζ = 0 the longitudinal modes have their shift for that direction.", "The remaining notes are on the crystal's structure and ground state.", "The gap in r²SCAN is typically 20 to 30% too narrow, by our tests."], "values": {"has_imaginary_modes": false, "highest_frequency_cm-1": 401, "optical_frequencies_at_gamma_cm-1": [167, 167, 169, 169, 219, 266, 280, 307, 322, 322, 329, 329], "highest_longitudinal_frequency_at_gamma_cm-1": 401, "frequencies_at_zone_boundary_cm-1": {"A": [99, 99, 105, 105, 139, 176, 193, 193, 271, 311, 324, 324, 327, 327, 366], "M": [122, 147, 151, 167, 179, 202, 221, 227, 255, 273, 305, 310, 327, 343, 344], "L": [124, 130, 148, 154, 202, 202, 212, 231, 237, 287, 305, 312, 324, 332, 366]}, "dispersion_cm-1": {"(ζ, 0, 0)": {"ζ = 0": [0, 0, 0, 168, 169, 169, 182, 219, 266, 280, 307, 322, 329, 329, 401], "ζ = 1/8*": [47, 52, 83, 165, 175, 180, 183, 216, 264, 278, 292, 320, 328, 339, 397], "ζ = 1/4": [84, 100, 152, 162, 178, 188, 190, 219, 255, 273, 287, 315, 327, 343, 386], "ζ = 3/8*": [109, 138, 155, 165, 178, 199, 216, 227, 244, 269, 304, 311, 327, 335, 368], "ζ = 1/2": [122, 147, 151, 167, 179, 202, 221, 227, 255, 273, 305, 310, 327, 343, 344]}, "(ζ, ζ, 0)": {"ζ = 0": [0, 0, 0, 168, 169, 169, 182, 219, 266, 280, 307, 322, 329, 329, 401], "ζ = 1/6*": [102, 114, 161, 162, 181, 184, 200, 219, 251, 271, 288, 317, 329, 340, 378], "ζ = 1/4": [134, 152, 162, 163, 182, 214, 225, 226, 238, 267, 295, 314, 328, 332, 355], "ζ = 1/3*": [143, 159, 159, 172, 199, 199, 234, 234, 241, 279, 279, 316, 331, 331, 339], "ζ = 1/2": [122, 147, 151, 167, 179, 202, 221, 227, 255, 273, 305, 310, 327, 343, 344]}, "(0, 0, ζ)": {"ζ = 0": [0, 0, 0, 168, 168, 169, 169, 266, 267, 280, 322, 322, 329, 329, 365], "ζ = 1/8*": [27, 27, 41, 156, 156, 179, 179, 248, 270, 290, 322, 322, 329, 329, 365], "ζ = 1/4*": [54, 54, 80, 140, 140, 186, 186, 223, 271, 301, 323, 323, 328, 328, 366], "ζ = 3/8*": [79, 79, 117, 122, 122, 191, 191, 196, 271, 308, 323, 323, 327, 327, 366], "ζ = 1/2": [99, 99, 105, 105, 139, 176, 193, 193, 271, 311, 324, 324, 327, 327, 366]}}, "density_of_states": {"bin_width_cm-1": 20, "percent_of_modes": [0, 0, 0, 1, 2, 3, 6, 12, 4, 9, 9, 9, 4, 7, 6, 8, 11, 6, 3, 1]}, "mean_frequency_cm-1": 235, "mean_frequency_by_element_cm-1": {"Ca": 166, "Mg": 254, "P": 250}, "debye_temperature_of_the_mean_frequency_K": 450, "widest_gap_cm-1": 0, "zero_point_energy_meV_per_atom": 43.6, "vibrational_free_energy_meV_per_atom": {"50 K": 44, "100 K": 42, "200 K": 30, "298 K": 9, "600 K": -98, "1000 K": -297}, "vibrational_entropy_J_per_K_mol_atoms": {"50 K": 1.0, "100 K": 5.7, "200 K": 16.6, "298 K": 25.0, "600 K": 41.4, "1000 K": 53.9}, "isochoric_heat_capacity_J_per_K_mol_atoms": {"50 K": 3.1, "100 K": 11.2, "200 K": 19.5, "298 K": 22.2, "600 K": 24.2, "1000 K": 24.7}, "isochoric_specific_heat_at_298_K_J_per_g_K": 0.738, "mean_on_site_force_constant_N_per_m": {"Ca": 70, "Mg": 102, "P": 124}, "rms_displacement_along_one_axis_at_298_K_Å": {"Ca": 0.094, "Mg": 0.091, "P": 0.082}, "rms_displacement_along_one_axis_at_0_K_Å": {"Ca": 0.052, "Mg": 0.056, "P": 0.05}, "rms_displacement_by_axis_at_298_K_Å": {"Ca": {"c": 0.091, "perpendicular to c": 0.095}, "Mg": {"c": 0.092, "perpendicular to c": 0.09}, "P": {"c": 0.084, "perpendicular to c": 0.081}}}, "structure": {"cell": {"a": 4.231, "c": 6.948}, "sites": [["Ca", "1a", 0, 0, 0], ["Mg", "2d", "1/3", "2/3", 0.3651], ["P", "2d", "1/3", "2/3", 0.7463]], "relaxed_in": "r²SCAN", "starting_structure": "a calculated one, made by putting other elements into a structure from the Materials Project or the Crystallography Open Database and relaxing it with the learned potential PET-OMat"}, "ground_state": {"method": "r²SCAN", "program": "dft", "energy_above_hull_meV_per_atom": 0, "magnetic_order": "none"}, "notes_on_the_results": {"notes": ["The zone's boundary is listed only where a wave doubles the cell. The softest mode there has 52% of its kinetic energy on P and 48% on Mg, and moves the atoms mostly perpendicular to c.", "The spectrum has no gap wider than 6 cm⁻¹."]}, "run_times": {"this_property": ["r²SCAN single point, 23 runs: from 11 s (5 atoms, 288 k-points) to 36 s (10 atoms, 144 k-points) on 4 vCPUs (AMD EPYC), summing to 10 min.", "r²SCAN single point, 18 runs (20 atoms, 72 k-points): 10 to 23 s each on 16 vCPUs (AMD EPYC), summing to 5.2 min.", "r²SCAN DFPT permittivity and Born charges with their ground state (5 atoms, 196 k-points, further k-points of its own for the field's response): 38 s on 4 vCPUs (AMD EPYC).", "phonopy, phonon spectrum and thermal properties from given force constants (5 atoms): 2 s on 4 vCPUs (AMD EPYC).", "phonopy, phonon density of states from given force constants (5 atoms): 2 s on 4 vCPUs (AMD EPYC).", "phonopy, phonon dispersion from given force constants (5 atoms): 2 s on 4 vCPUs (AMD EPYC).", "Together these used 2.1 vCPU-hours."]}}